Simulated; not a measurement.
{"formula": "AgInF4", "space_group": "Cmmm", "property": "elastic stiffness", "method": {"name": "r²SCAN, from the stresses under small strains with the atoms relaxed, at 0 K", "program": "dft", "known_error": "In our tests of r²SCAN on semiconductors and insulators without moments, the bulk modulus was typically 6% from the measured one (167 crystals), and the shear modulus 4%, mostly too high (57)."}, "notes": ["The remaining notes are on the crystal's structure and ground state.", "r²SCAN puts Cu's and Ag's filled d levels too high, so such a compound's gap is typically 1 to 2 eV too narrow, and can close."], "caution": "Some of these results are doubtful; see the notes after them.", "values": {"bulk_modulus_GPa": null, "shear_modulus_GPa": null, "young_modulus_GPa": null, "poisson_ratio": null, "elastically_stable": null, "elastic_constants_GPa": null, "density_g_per_cm3": 5.14}, "structure": {"cell": {"a": 7.474, "b": 7.681, "c": 3.363}, "sites": [["Ag", "2a", 0, 0, 0], ["In", "2c", 0.5, 0, 0.5], ["F", "4h", 0.2296, 0, 0.5], ["F", "4i", 0, 0.3277, 0]], "relaxed_in": "r²SCAN", "starting_structure": "a calculated one from the Alexandria database"}, "ground_state": {"method": "r²SCAN", "program": "dft", "energy_above_hull_meV_per_atom": 60, "magnetic_order": "none"}, "notes_on_the_results": {"notes": ["A strain of about 1% moves atoms by up to 0.19 Å, too far for the stresses to be taken as linear in it, so there are no reliable elastic constants. The crystal is very soft along that motion, or unstable. Atoms of the site F1, counting that element's sites in the structure's order, move furthest, one of them roughly along b, under the strain ε₃ = −1%, ε₆ = +1.5% (x along a and y in the plane of a and b).", "A linear fit to the stresses all the same gives, in GPa, C₁₁ = 132, C₁₂ = 24.2, C₁₃ = 47.8, C₂₂ = 61.1, C₂₃ = 30.9, C₃₃ = 110, C₄₄ = 2.9, C₅₅ = 18.8, C₆₆ = −1.5 (atoms relaxed under strains of about 1%, x along a and y in the plane of a and b). By those the crystal would be mechanically unstable, but such a fit can't show that it is. These numbers may be far off, and don't count as results.", "The remaining notes are on the crystal's structure and ground state.", "Another structure of this formula, one from OQMD in space group P2_1/c, lies 41 meV per atom below the crystal."]}, "run_times": {"this_property": ["r²SCAN relaxation in a fixed cell for the elastic constants, 6 runs (6 atoms, 180 k-points): from 9 s (4 steps) to 26 s (8 steps) on 4 vCPUs, summing to 92 s."]}}